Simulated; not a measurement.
{"formula": "FeNiP4", "space_group": "P2/m", "property": "band gap", "method": {"name": "HSE06, without phonons or spin–orbit coupling", "program": "dft", "known_error": "In our tests HSE06 closed several narrow gaps, of up to 0.3 eV, and an optical one of 0.75 eV. A zero can also be false where the real crystal has a lower symmetry."}, "notes": ["The run keeps the crystal's symmetry, so it could miss a gap that needs orbitals or charges to order.", "The remaining notes are on the crystal's structure and ground state.", "r²SCAN puts the magnetic metals Cr, Fe and Co too low in energy beside many of their compounds, so one that has been made can seem unstable, most of all where that element is among its competing phases.", "r²SCAN can give a metal moments that are too large, or that the real one lacks, and can choose the wrong order."], "caution": "The crystal's structure or ground state is in some doubt; see the notes after the results.", "structure": {"cell": {"a": 4.757, "b": 3.006, "c": 5.565, "beta": 90.17}, "sites": [["Fe", "1a", 0, 0, 0], ["Ni", "1h", 0.5, 0.5, 0.5], ["P", "2m", 0.175, 0, 0.3687], ["P", "2n", 0.3187, 0.5, 0.876]], "relaxed_in": "r²SCAN", "starting_structure": "a calculated one from the Open Quantum Materials Database"}, "values": {"band_gap_eV": 0.0, "sizes_of_the_largest_moments_within_atomic_spheres_μB": {"Fe": 0.93}}, "ground_state": {"method": "r²SCAN", "program": "dft", "energy_above_hull_meV_per_atom": 15, "band_gap_eV": 0.0, "magnetic_order": "antiferromagnetic", "kind_of_order_is_decided_in_this_method": false}, "notes_on_the_results": {"notes": ["The remaining notes are on the crystal's structure and ground state.", "The magnetic order is undecided, since the lowest states are too close to rank with confidence."]}, "run_times": {"this_property": ["HSE06 single point with band energies (12 atoms, 108 k-points, bands at 12 k-points, spin-polarised): 68 s on 16 vCPUs (AMD EPYC).", "HSE06 single point (12 atoms, 108 k-points, spin-polarised): 52 s on 16 vCPUs (AMD EPYC).", "Together these used 32 vCPU-minutes."]}}